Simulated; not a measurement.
{"formula": "La2Ni16Cu", "space_group": "R3m", "property": "magnetocrystalline anisotropy and orbital moments", "method": {"name": "r²SCAN with spin–orbit coupling, in the projected form, by second variation, summed by tetrahedra, without the spins' canting", "program": "dft", "known_error": "On 20 ferromagnetic metals in our tests, given their measured structures and orders, it had the measured easy direction for 16 and the anisotropy constant within a factor of two for 10, but another order can reverse its sign. r²SCAN has no unique form for spins that can tilt. On 60 random magnets with small cells, in the DFT code but with smearing, older PAW data and coarser k-meshes, the spin–orbit part in its multicollinear form, which we trust less, differed from the projected form's by a median of 21%, and had the other sign for 6."}, "notes": ["The anisotropy field is 2K/M, the magnetic hardness is √(K/μ₀M²), and the bound on the energy product is for a coercivity as large as that field.", "The anisotropy is for 0 K, and includes the dipolar energy. We haven't tested the orbital moments against measurements.", "An element's sites are numbered as they come in the structure.", "The remaining notes are on the crystal's structure and ground state.", "r²SCAN can give a metal moments that are too large, or that the real one lacks, and can choose the wrong order."], "values": {"anisotropy_constant_MJ_per_m3": 0.68, "anisotropy_energy_meV_per_magnetic_atom": 0.064, "easy_axis": "c", "direction_is_clear_of_the_k_point_error": true, "anisotropy_field_T": 4.6, "magnetic_hardness_parameter": 2.47, "bound_on_the_energy_product_kJ_per_m3": 28, "spin_magnetisation_T": 0.37, "orbital_moments_μB": {"spins along c": {"La1": -0.011, "La2": -0.011, "Ni1": 0.061, "Ni2": 0.037, "Ni3": 0.048, "Ni4": 0.035, "Ni5": 0.051}, "spins along a": {"La1": -0.008, "La2": -0.009, "Ni1": 0.051, "Ni2": 0.039, "Ni3": 0.037, "Ni4": 0.039, "Ni5": 0.045}}}, "structure": {"cell": {"a": 8.357, "c": 12.06}, "sites": [["La", "3a", 0, 0, 0], ["La", "3a", 0, 0, 0.315], ["Ni", "3a", 0, 0, 0.5587], ["Ni", "9b", 0.1639, 0.8361, 0.8344], ["Ni", "9b", 0.1653, 0.8347, 0.4898], ["Ni", "9b", 0.1689, 0.8311, 0.1459], ["Ni", "18c", -0.0002, 0.2865, 0.6565], ["Cu", "3a", 0, 0, 0.7541]], "relaxed_in": "r²SCAN", "starting_structure": "a calculated one from the Alexandria database"}, "ground_state": {"method": "r²SCAN", "program": "dft", "energy_above_hull_meV_per_atom": 25, "magnetic_order": "ferromagnetic"}, "notes_on_the_results": {"notes": ["Spin–orbit coupling is added to the collinear state by second variation. In r²SCAN the spin moments within atomic spheres are La1 −0.11, La2 −0.10, Ni1 0.63, Ni2 0.52, Ni3 0.59, Ni4 0.53, Ni5 0.63 μB.", "The easy axis is c. Spins at right angles to it, along a, cost 0.064 meV per magnetic atom more, so K = 0.68 MJ/m³, to within about 0.02 from the k-points and how they are summed.", "In meV per magnetic atom, the energy along a less that along c is made of +0.061 from spin–orbit coupling in second variation with smearing, +0.002 from removing the smearing and +0.001 from the dipolar fields between the atoms (without a sample's shape). Half the change in each element's spin–orbit energy is La +0.005, Ni +0.055, Cu +0.000. That splits what two elements cause together equally between them, and would add up to the first part if second order were exact.", "Orbital moments are means over a site's atoms, projected on orthogonalised (Löwdin) atomic orbitals, in second variation, and positive where parallel to the atom's spin.", "The dipolar part is summed over the spin density of the run without spin–orbit coupling. It leaves out each atom's field on itself, taking an atom to be all the points that lie nearest to it.", "In its projected form, r²SCAN sees the spin density only along the direction that is being tested, so a tilt of the spins away from that direction has no exchange field. Symmetry lets the spins cant when they lie along some of these directions. The projected form leaves out the energy of that canting, which can exceed the whole anisotropy, and reverse its sign.", "The finest k-mesh has 4,725 points. The directions' energies are summed on it by tetrahedra, which have no smearing but converge more slowly with the k-mesh. The density, the spin and orbital moments and the elements' shares have a Gaussian smearing of 0.1 eV. The PAW data and the cutoff, of 528 eV, are the defaults of the DFT code."]}, "run_times": {"this_property": ["r²SCAN single point (19 atoms, 175 k-points, spin-polarised): 48 s on 8 vCPUs (Intel Xeon).", "NumPy and SciPy, dipolar sum over the spin density: 10 s on 8 vCPUs (Intel Xeon).", "r²SCAN single point with force-theorem magnetic anisotropy, continued from the converged state, 2 runs (19 atoms, 175 k-points, spin-polarised): 9.3 min (1,400-point k-mesh for the non-self-consistent bands) and 23 min (4,725-point k-mesh for the non-self-consistent bands) on 8 vCPUs (Intel Xeon).", "Together these used 4.4 vCPU-hours."]}}